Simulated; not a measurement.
{"formula": "Rb2KInF6", "space_group": "I4/m", "property": "phonon spectrum", "method": {"name": "harmonic phonons by finite displacements in r²SCAN", "program": "Our DFT code for the forces and phonopy 4.13 for the interpolation, with our own scripts for the force constants and sums", "known_error": "In our tests of r²SCAN, 11 of 136 crystals with a measured structure had an imaginary mode, and in 7 crystals whose lowest mode was at 20i to 73i cm⁻¹, VASP's lay within 9 cm⁻¹ of it."}, "notes": ["The LO–TO splitting is from Born charges and ε∞ found by perturbation theory in our DFT code with r²SCAN.", "The zone's boundary is listed only where a wave doubles the cell.", "A negative frequency is an imaginary one.", "Wavevectors q are in the reciprocal axes of the conventional cell.", "The remaining notes are on the crystal's structure and ground state.", "The gap of a halide in r²SCAN is typically 25 to 35% too narrow, by our tests."], "caution": "Some of these results are doubtful; see the notes after them.", "values": {"has_imaginary_modes": true, "most_imaginary_frequency_cm-1": -15, "most_imaginary_at": "q = (1/4, 1/4, 0)", "highest_frequency_cm-1": 500, "optical_frequencies_at_gamma_cm-1": [-14, -14, 66, 66, 81, 81, 88, 101, 114, 118, 118, 150, 162, 162, 168, 202, 202, 210, 211, 211, 217, 381, 381, 448, 449, 449, 499], "frequencies_at_zone_boundary_cm-1": {"q = (1/2, 0, 1/2)": [-1, 22, 43, 52, 53, 60, 76, 77, 81, 92, 105, 106, 135, 138, 152, 154, 165, 175, 194, 202, 206, 207, 237, 241, 383, 385, 446, 449, 489, 499], "q = (1/2, 1/2, 0)": [11, 38, 48, 53, 64, 65, 66, 69, 76, 80, 94, 110, 120, 130, 145, 164, 166, 169, 187, 201, 220, 227, 228, 260, 379, 417, 448, 452, 459, 498], "q = (0, 0, 1)": [27, 27, 34, 34, 55, 63, 63, 76, 84, 84, 86, 116, 116, 130, 152, 165, 173, 173, 187, 187, 219, 219, 232, 267, 384, 421, 449, 449, 453, 496]}, "dispersion_cm-1": {"(ζ, 0, 0)": {"ζ = 0": [-14, -14, 0, 0, 0, 66, 81, 81, 88, 92, 101, 114, 118, 121, 150, 162, 168, 185, 202, 202, 210, 211, 217, 244, 381, 381, 448, 449, 492, 499], "ζ = 1/12*": [-15, -12, 10, 13, 16, 66, 80, 81, 87, 89, 101, 113, 119, 123, 150, 163, 168, 185, 201, 202, 209, 211, 218, 244, 381, 381, 448, 449, 492, 499], "ζ = 1/2*": [20, 31, 33, 45, 53, 67, 68, 76, 81, 82, 93, 114, 136, 141, 148, 156, 167, 177, 194, 198, 205, 214, 240, 242, 384, 389, 449, 449, 481, 499], "ζ = 1": [27, 27, 34, 34, 55, 63, 63, 76, 84, 84, 86, 116, 116, 130, 152, 165, 173, 173, 187, 187, 219, 219, 232, 267, 384, 421, 449, 449, 453, 496]}, "(ζ, ζ, 0)": {"ζ = 0": [-14, -14, 0, 0, 0, 66, 81, 81, 88, 92, 101, 114, 118, 121, 150, 162, 168, 185, 202, 202, 210, 211, 217, 244, 381, 381, 448, 449, 492, 499], "ζ = 1/6*": [-18, 20, 21, 32, 45, 64, 76, 80, 81, 86, 99, 112, 122, 132, 148, 164, 168, 177, 196, 205, 209, 215, 219, 246, 380, 386, 448, 450, 487, 499], "ζ = 1/4": [-15, 28, 29, 44, 53, 63, 72, 79, 81, 84, 98, 109, 125, 135, 147, 165, 167, 169, 193, 204, 216, 217, 221, 249, 380, 393, 448, 451, 481, 499], "ζ = 1/2": [11, 38, 48, 53, 64, 65, 66, 69, 76, 80, 94, 110, 120, 130, 145, 164, 166, 169, 187, 201, 220, 227, 228, 260, 379, 417, 448, 452, 459, 498]}, "(0, 0, ζ)": {"ζ = 0": [-14, -14, 0, 0, 0, 66, 66, 81, 81, 88, 112, 114, 118, 118, 150, 162, 162, 193, 202, 202, 211, 211, 217, 252, 381, 381, 449, 449, 492, 499], "ζ = 1/4*": [-18, -18, 23, 23, 39, 65, 65, 80, 80, 84, 107, 118, 118, 124, 150, 164, 164, 183, 200, 200, 213, 213, 220, 253, 381, 385, 449, 449, 489, 499], "ζ = 1/2*": [-11, -11, 35, 35, 63, 63, 64, 73, 79, 79, 107, 119, 119, 132, 151, 164, 166, 166, 195, 195, 215, 215, 225, 256, 382, 395, 449, 449, 480, 498], "ζ = 1": [27, 27, 34, 34, 55, 63, 63, 76, 84, 84, 86, 116, 116, 130, 152, 165, 173, 173, 187, 187, 219, 219, 232, 267, 384, 421, 449, 449, 453, 496]}}, "density_of_states": {"bin_width_cm-1": 25, "percent_of_modes": [3, 9, 11, 12, 6, 7, 10, 5, 9, 5, 1, 0, 0, 0, 0, 6, 1, 4, 4, 5], "percent_imaginary": 0.6}, "mean_frequency_cm-1": null, "zero_point_energy_meV_per_atom": null, "vibrational_entropy_J_per_K_mol_atoms": null, "isochoric_heat_capacity_J_per_K_mol_atoms": null}, "measured": ["Measured on KRb2InF6 (Fm-3m): highest zone-centre phonon 507 cm⁻¹ (Raman scattering)."], "structure": {"cell": {"a": 6.35, "c": 9.264}, "sites": [["Rb", "4d", 0, 0.5, 0.25], ["K", "2a", 0, 0, 0], ["In", "2b", 0, 0, 0.5], ["F", "4e", 0, 0, 0.2748], ["F", "8h", 0.2148, 0.3396, 0]], "relaxed_in": "r²SCAN", "starting_structure": "a measured one from the Crystallography Open Database"}, "ground_state": {"method": "r²SCAN", "program": "our DFT code", "energy_above_hull_meV_per_atom": 0, "magnetic_order": "none"}, "notes_on_the_results": {"notes": ["The force constants are from frozen waves at 4 distinct wavevectors, on a superlattice that is at least 12 Å across. One more wave was calculated, where the interpolation was imaginary.", "There are imaginary modes at 3 of the 5 wavevectors that were calculated. The lowest calculated mode is 15i cm⁻¹ at q = (1/4, 1/4, 0). It has 66% of its kinetic energy on F and 32% on Rb. F moves furthest. So the crystal would probably distort at 0 K, unless zero-point motion prevents it. Heat can make such a structure stable, which harmonic phonons can't show.", "The optical frequencies at Γ are without the shift of the longitudinal modes, which takes none above the highest.", "The sums over the modes don't count as values, since they need every mode to be real. With every imaginary mode, which is 0.6% of all, taken as a real one of the same size, the sums over the zone give a mean frequency of 188 cm⁻¹, a zero-point energy of 34.9 meV per atom, and at 298 K an entropy of 36.8 and a heat capacity of 22.7 J/(K·mol of atoms). The lowest gap in the spectrum runs from 267 to 379 cm⁻¹.", "The dispersion's lines are in the reciprocal axes of the conventional cell, and run from Γ up to the wave that doubles the primitive cell. A point with * is interpolated, which is least sure for the lowest branches, and can make a real mode imaginary. At ζ = 0 the longitudinal modes have their shift for that direction. A mode with * that lies below the lowest calculated one may be the interpolation's own error. Here the interpolation may well make the lowest modes too soft."]}, "run_times": {"this_property": ["Our DFT code, r²SCAN single point, 48 runs: from 9 s (10 atoms, 4×4×4 k-mesh) to 24 s (20 atoms, 32 k-points) on 4 vCPUs (AMD EPYC), summing to 14 min.", "Our DFT code, r²SCAN single point, 9 runs (40 atoms, 16 k-points): 15 to 18 s each on 16 vCPUs (AMD EPYC), summing to 2.4 min.", "Our DFT code, r²SCAN DFPT permittivity and Born charges with their ground state (10 atoms, 4×4×4 k-mesh, further k-points of its own for the field's response): 9 s on 16 vCPUs (AMD EPYC).", "phonopy, phonon spectrum and thermal properties from given force constants (10 atoms): 5 s on 4 vCPUs (Intel Xeon).", "phonopy, phonon density of states from given force constants (10 atoms): 3 s on 4 vCPUs (Intel Xeon).", "phonopy, phonon dispersion from given force constants (10 atoms): 1 s on 4 vCPUs (Intel Xeon).", "Together these used 99 vCPU-minutes."]}}